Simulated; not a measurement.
{"series": "dissociative adsorption, as the face changes (reaction: SiHCl₃(g) → SiCl₃* + H*; crystal: Si; cover of the other sites: none)", "what_changes": "the face", "about": "These values are gathered from the members' own records, and the series may have further members that aren't given here. A pair of members is compared in the methods that have both. The methods disagree on it if two put it in opposite orders, each by more than any stated margin, and it's otherwise too close to tell if one is within that margin. Signs are counted likewise. A percentage is null where the mean size is within the margin. Agreement between methods doesn't show that they're right.", "quantities": [{"quantity": "the barrier from the lowest earlier minimum on the surface to the saddle, in eV", "methods_and_checks": ["Plane-wave PAW DFT on slabs in the DFT code, with no zero-point terms. A learned potential proposed the structures, r²SCAN+rVV10 converged them, and any other method is a single point on those. This sort of step missed our check against measurements. Against 3 measured activation energies of hydrides' and HCl's sticking on Si(001) and Ge(001), with zero-point terms added and the lowest of our mechanisms for each, r²SCAN+rVV10 was off by 0.33 eV on average (98% of their mean size), and too low in each. On the same structures the error was 0.26 eV (77%) in HSE06-D3(BJ), 0.21 eV (62%) in rev-vdW-DF2, 0.19 eV (57%) in RPBE. An apparent activation energy of sticking is only a rough measure of the saddle's energy from the gas. RPBE has no dispersion term, so can put a state that dispersion binds, as it does a large adsorbed molecule, far too high. The methods' agreement is therefore also counted without it."], "members": [{"member": "(001)-2×1 with rebonded SB steps, at two neighbouring rebonded atoms at a step's foot (bare Si and bare Si)", "note": "Its own record lists a doubt.", "r²SCAN+rVV10": 0.09, "HSE06-D3(BJ)": 0.13, "rev-vdW-DF2": 0.1, "RPBE": 0.17}, {"member": "(001)-2×1, at the two atoms of one dimer (bare Si and bare Si)", "r²SCAN+rVV10": 0.33, "HSE06-D3(BJ)": 0.3, "rev-vdW-DF2": 0.35, "RPBE": 0.44}], "agreement": {"margin": 0.03, "all methods but RPBE": {"on_each_member's_sign": {"agree": 2, "disagree": 0}, "on_each_pair's_order": {"agree": 1, "disagree": 0}}, "all methods": {"on_each_member's_sign": {"agree": 2, "disagree": 0}, "on_each_pair's_order": {"agree": 1, "disagree": 0}}, "HSE06-D3(BJ) against r²SCAN+rVV10": {"on_each_member's_sign": {"agree": 2, "disagree": 0}, "on_each_pair's_order": {"agree": 1, "disagree": 0}, "mean_difference": 0.005, "mean_absolute_difference_as_percent_of_the_mean_size": 16.7, "mean_absolute_difference_in_changes_between_members_as_percent_of_their_mean_size": 29.2}, "rev-vdW-DF2 against r²SCAN+rVV10": {"on_each_member's_sign": {"agree": 2, "disagree": 0}, "on_each_pair's_order": {"agree": 1, "disagree": 0}, "mean_difference": 0.015, "mean_absolute_difference_as_percent_of_the_mean_size": 7.1, "mean_absolute_difference_in_changes_between_members_as_percent_of_their_mean_size": 4.2}, "RPBE against r²SCAN+rVV10": {"on_each_member's_sign": {"agree": 2, "disagree": 0}, "on_each_pair's_order": {"agree": 1, "disagree": 0}, "mean_difference": 0.095, "mean_absolute_difference_as_percent_of_the_mean_size": 45.2, "mean_absolute_difference_in_changes_between_members_as_percent_of_their_mean_size": 12.5}}}, {"quantity": "the largest rise on the whole way from the reactants to the products, any desorption included, in eV", "methods_and_checks": ["Plane-wave PAW DFT on slabs in the DFT code, with no zero-point terms. A learned potential proposed the structures, r²SCAN+rVV10 converged them, and any other method is a single point on those. This sort of step missed our check against measurements. Against 3 measured activation energies of hydrides' and HCl's sticking on Si(001) and Ge(001), with zero-point terms added and the lowest of our mechanisms for each, r²SCAN+rVV10 was off by 0.33 eV on average (98% of their mean size), and too low in each. On the same structures the error was 0.26 eV (77%) in HSE06-D3(BJ), 0.21 eV (62%) in rev-vdW-DF2, 0.19 eV (57%) in RPBE. An apparent activation energy of sticking is only a rough measure of the saddle's energy from the gas. RPBE has no dispersion term, so can put a state that dispersion binds, as it does a large adsorbed molecule, far too high. The methods' agreement is therefore also counted without it."], "members": [{"member": "(001)-2×1 with rebonded SB steps, at two neighbouring rebonded atoms at a step's foot (bare Si and bare Si)", "note": "Its own record lists a doubt.", "r²SCAN+rVV10": 0.09, "HSE06-D3(BJ)": 0.13, "rev-vdW-DF2": 0.1, "RPBE": 0.39}, {"member": "(001)-2×1, at the two atoms of one dimer (bare Si and bare Si)", "r²SCAN+rVV10": 0.33, "HSE06-D3(BJ)": 0.3, "rev-vdW-DF2": 0.35, "RPBE": 0.6}], "agreement": {"margin": 0.03, "all methods but RPBE": {"on_each_member's_sign": {"agree": 2, "disagree": 0}, "on_each_pair's_order": {"agree": 1, "disagree": 0}}, "all methods": {"on_each_member's_sign": {"agree": 2, "disagree": 0}, "on_each_pair's_order": {"agree": 1, "disagree": 0}}, "HSE06-D3(BJ) against r²SCAN+rVV10": {"on_each_member's_sign": {"agree": 2, "disagree": 0}, "on_each_pair's_order": {"agree": 1, "disagree": 0}, "mean_difference": 0.005, "mean_absolute_difference_as_percent_of_the_mean_size": 16.7, "mean_absolute_difference_in_changes_between_members_as_percent_of_their_mean_size": 29.2}, "rev-vdW-DF2 against r²SCAN+rVV10": {"on_each_member's_sign": {"agree": 2, "disagree": 0}, "on_each_pair's_order": {"agree": 1, "disagree": 0}, "mean_difference": 0.015, "mean_absolute_difference_as_percent_of_the_mean_size": 7.1, "mean_absolute_difference_in_changes_between_members_as_percent_of_their_mean_size": 4.2}, "RPBE against r²SCAN+rVV10": {"on_each_member's_sign": {"agree": 2, "disagree": 0}, "on_each_pair's_order": {"agree": 1, "disagree": 0}, "mean_difference": 0.285, "mean_absolute_difference_as_percent_of_the_mean_size": 135.7, "mean_absolute_difference_in_changes_between_members_as_percent_of_their_mean_size": 12.5}}}, {"quantity": "the saddle's energy from the gas, in eV", "methods_and_checks": ["Plane-wave PAW DFT on slabs in the DFT code, with no zero-point terms. A learned potential proposed the structures, r²SCAN+rVV10 converged them, and any other method is a single point on those. This sort of step missed our check against measurements. Against 3 measured activation energies of hydrides' and HCl's sticking on Si(001) and Ge(001), with zero-point terms added and the lowest of our mechanisms for each, r²SCAN+rVV10 was off by 0.33 eV on average (98% of their mean size), and too low in each. On the same structures the error was 0.26 eV (77%) in HSE06-D3(BJ), 0.21 eV (62%) in rev-vdW-DF2, 0.19 eV (57%) in RPBE. An apparent activation energy of sticking is only a rough measure of the saddle's energy from the gas. RPBE has no dispersion term, so can put a state that dispersion binds, as it does a large adsorbed molecule, far too high. The methods' agreement is therefore also counted without it."], "members": [{"member": "(001)-2×1 with rebonded SB steps, at two neighbouring rebonded atoms at a step's foot (bare Si and bare Si)", "note": "Its own record lists a doubt.", "r²SCAN+rVV10": -0.38, "HSE06-D3(BJ)": -0.53, "rev-vdW-DF2": -0.37, "RPBE": 0.39}, {"member": "(001)-2×1, at the two atoms of one dimer (bare Si and bare Si)", "r²SCAN+rVV10": -0.08, "HSE06-D3(BJ)": -0.24, "rev-vdW-DF2": -0.04, "RPBE": 0.6}], "agreement": {"margin": 0.03, "all methods but RPBE": {"on_each_member's_sign": {"agree": 2, "disagree": 0}, "on_each_pair's_order": {"agree": 1, "disagree": 0}}, "all methods": {"on_each_member's_sign": {"agree": 0, "disagree": 2}, "on_each_pair's_order": {"agree": 1, "disagree": 0}}, "HSE06-D3(BJ) against r²SCAN+rVV10": {"on_each_member's_sign": {"agree": 2, "disagree": 0}, "on_each_pair's_order": {"agree": 1, "disagree": 0}, "mean_difference": -0.155, "mean_absolute_difference_as_percent_of_the_mean_size": 67.4, "mean_absolute_difference_in_changes_between_members_as_percent_of_their_mean_size": 3.3}, "rev-vdW-DF2 against r²SCAN+rVV10": {"on_each_member's_sign": {"agree": 2, "disagree": 0}, "on_each_pair's_order": {"agree": 1, "disagree": 0}, "mean_difference": 0.025, "mean_absolute_difference_as_percent_of_the_mean_size": 10.9, "mean_absolute_difference_in_changes_between_members_as_percent_of_their_mean_size": 10.0}, "RPBE against r²SCAN+rVV10": {"on_each_member's_sign": {"agree": 0, "disagree": 2}, "on_each_pair's_order": {"agree": 1, "disagree": 0}, "mean_difference": 0.725, "mean_absolute_difference_as_percent_of_the_mean_size": 315.2, "mean_absolute_difference_in_changes_between_members_as_percent_of_their_mean_size": 30.0}}}, {"quantity": "the adsorption energy, in eV", "methods_and_checks": ["Plane-wave PAW DFT on slabs in the DFT code, with no zero-point terms. A learned potential proposed the structures, r²SCAN+rVV10 converged them, and any other method is a single point on those. This sort of step missed our check against measurements. Against 3 measured activation energies of hydrides' and HCl's sticking on Si(001) and Ge(001), with zero-point terms added and the lowest of our mechanisms for each, r²SCAN+rVV10 was off by 0.33 eV on average (98% of their mean size), and too low in each. On the same structures the error was 0.26 eV (77%) in HSE06-D3(BJ), 0.21 eV (62%) in rev-vdW-DF2, 0.19 eV (57%) in RPBE. An apparent activation energy of sticking is only a rough measure of the saddle's energy from the gas. RPBE has no dispersion term, so can put a state that dispersion binds, as it does a large adsorbed molecule, far too high. The methods' agreement is therefore also counted without it."], "members": [{"member": "(001)-2×1 with rebonded SB steps, at two neighbouring rebonded atoms at a step's foot (bare Si and bare Si)", "note": "Its own record lists a doubt.", "r²SCAN+rVV10": -0.47, "HSE06-D3(BJ)": -0.66, "rev-vdW-DF2": -0.47, "RPBE": 0.22}, {"member": "(001)-2×1, at the two atoms of one dimer (bare Si and bare Si)", "r²SCAN+rVV10": -0.41, "HSE06-D3(BJ)": -0.54, "rev-vdW-DF2": -0.4, "RPBE": 0.15}], "agreement": {"margin": 0.03, "all methods but RPBE": {"on_each_member's_sign": {"agree": 2, "disagree": 0}, "on_each_pair's_order": {"agree": 1, "disagree": 0}}, "all methods": {"on_each_member's_sign": {"agree": 0, "disagree": 2}, "on_each_pair's_order": {"agree": 0, "disagree": 1}}, "HSE06-D3(BJ) against r²SCAN+rVV10": {"on_each_member's_sign": {"agree": 2, "disagree": 0}, "on_each_pair's_order": {"agree": 1, "disagree": 0}, "mean_difference": -0.16, "mean_absolute_difference_as_percent_of_the_mean_size": 36.4, "mean_absolute_difference_in_changes_between_members_as_percent_of_their_mean_size": 100.0}, "rev-vdW-DF2 against r²SCAN+rVV10": {"on_each_member's_sign": {"agree": 2, "disagree": 0}, "on_each_pair's_order": {"agree": 1, "disagree": 0}, "mean_difference": 0.005, "mean_absolute_difference_as_percent_of_the_mean_size": 1.1, "mean_absolute_difference_in_changes_between_members_as_percent_of_their_mean_size": 16.7}, "RPBE against r²SCAN+rVV10": {"on_each_member's_sign": {"agree": 0, "disagree": 2}, "on_each_pair's_order": {"agree": 0, "disagree": 1}, "mean_difference": 0.625, "mean_absolute_difference_as_percent_of_the_mean_size": 142.0, "mean_absolute_difference_in_changes_between_members_as_percent_of_their_mean_size": 216.7}}}, {"quantity": "the reaction energy, in eV", "methods_and_checks": ["Plane-wave PAW DFT on slabs in the DFT code, with no zero-point terms. A learned potential proposed the structures, r²SCAN+rVV10 converged them, and any other method is a single point on those. This sort of step missed our check against measurements. Against 3 measured activation energies of hydrides' and HCl's sticking on Si(001) and Ge(001), with zero-point terms added and the lowest of our mechanisms for each, r²SCAN+rVV10 was off by 0.33 eV on average (98% of their mean size), and too low in each. On the same structures the error was 0.26 eV (77%) in HSE06-D3(BJ), 0.21 eV (62%) in rev-vdW-DF2, 0.19 eV (57%) in RPBE. An apparent activation energy of sticking is only a rough measure of the saddle's energy from the gas. RPBE has no dispersion term, so can put a state that dispersion binds, as it does a large adsorbed molecule, far too high. The methods' agreement is therefore also counted without it."], "members": [{"member": "(001)-2×1 with rebonded SB steps, at two neighbouring rebonded atoms at a step's foot (bare Si and bare Si)", "note": "Its own record lists a doubt.", "r²SCAN+rVV10": -2.69, "HSE06-D3(BJ)": -2.85, "rev-vdW-DF2": -2.42, "RPBE": -1.67}, {"member": "(001)-2×1, at the two atoms of one dimer (bare Si and bare Si)", "r²SCAN+rVV10": -2.48, "HSE06-D3(BJ)": -2.65, "rev-vdW-DF2": -2.3, "RPBE": -1.53}], "agreement": {"margin": 0.03, "all methods but RPBE": {"on_each_member's_sign": {"agree": 2, "disagree": 0}, "on_each_pair's_order": {"agree": 1, "disagree": 0}}, "all methods": {"on_each_member's_sign": {"agree": 2, "disagree": 0}, "on_each_pair's_order": {"agree": 1, "disagree": 0}}, "HSE06-D3(BJ) against r²SCAN+rVV10": {"on_each_member's_sign": {"agree": 2, "disagree": 0}, "on_each_pair's_order": {"agree": 1, "disagree": 0}, "mean_difference": -0.165, "mean_absolute_difference_as_percent_of_the_mean_size": 6.4, "mean_absolute_difference_in_changes_between_members_as_percent_of_their_mean_size": 4.8}, "rev-vdW-DF2 against r²SCAN+rVV10": {"on_each_member's_sign": {"agree": 2, "disagree": 0}, "on_each_pair's_order": {"agree": 1, "disagree": 0}, "mean_difference": 0.225, "mean_absolute_difference_as_percent_of_the_mean_size": 8.7, "mean_absolute_difference_in_changes_between_members_as_percent_of_their_mean_size": 42.9}, "RPBE against r²SCAN+rVV10": {"on_each_member's_sign": {"agree": 2, "disagree": 0}, "on_each_pair's_order": {"agree": 1, "disagree": 0}, "mean_difference": 0.985, "mean_absolute_difference_as_percent_of_the_mean_size": 38.1, "mean_absolute_difference_in_changes_between_members_as_percent_of_their_mean_size": 33.3}}}]}